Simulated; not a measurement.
{"formula": "CuMgAs2O7", "space_group": "P2_1/c", "property": "band gap", "method": {"name": "HSE06, without phonons or spin–orbit coupling", "program": "dft", "known_error": "In our tests on nine magnetic oxides of copper, HSE06's gap was always wider than the measured one, by 1.4 eV on average."}, "notes": ["Excitations within a partly filled d shell can absorb light far below this gap.", "Coordinates of k are in the reciprocal axes of the conventional cell.", "The remaining notes are on the crystal's structure and ground state.", "r²SCAN can choose the wrong magnetic order, or give one to a crystal that really has none."], "structure": {"cell": {"a": 7.107, "b": 8.422, "c": 9.572, "beta": 113.09}, "sites": [["Cu", "4e", 0.2059, 0.0624, 0.3366], ["Mg", "4e", 0.2641, 0.0683, 0.891], ["As", "4e", 0.0375, 0.7239, 0.9675], ["As", "4e", 0.4534, 0.7329, 0.2661], ["O", "4e", 0.0083, 0.0772, 0.6613], ["O", "4e", 0.068, 0.6011, 0.401], ["O", "4e", 0.1334, 0.234, 0.4506], ["O", "4e", 0.2641, 0.652, 0.1036], ["O", "4e", 0.3478, 0.2436, 0.2885], ["O", "4e", 0.3922, 0.5906, 0.8106], ["O", "4e", 0.486, 0.5935, 0.397]], "relaxed_in": "r²SCAN", "starting_structure": "a calculated one from the Materials Project"}, "values": {"band_gap_eV": 4.31, "gap_type": "direct", "valence_top_at": "zone-boundary point k = (0.5, 0.5, 0)", "conduction_bottom_at": "zone-boundary point k = (0.5, 0.5, 0)", "least_direct_gap_eV": 4.31, "sizes_of_the_largest_moments_within_atomic_spheres_μB": {"Cu": 0.78}}, "ground_state": {"method": "r²SCAN", "program": "dft", "energy_above_hull_meV_per_atom": 3, "band_gap_eV": 1.67, "magnetic_order": "antiferromagnetic"}, "run_times": {"this_property": ["HSE06 single point with band energies (44 atoms, 20 k-points, bands at 7 k-points, spin-polarised): 2.4 min on 32 vCPUs (AMD EPYC)."]}}